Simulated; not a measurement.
{"formula": "TaFe4Ru", "space_group": "F-43m", "property": "magnetic ground state among collinear orders", "method": {"name": "r²SCAN", "program": "dft", "known_error": "On metals of V to Ni other than oxides and halides in our tests, it told rightly whether a magnet has a net moment or is an antiferromagnet in 82 of 96, made strong magnets' net moments 14% too large on average, and gave moments to 13 of 22 that have no magnetic order. Its competing phases and elements may have used any of our builds. Put on one zero, their energies agreed within 0.13 meV per atom in nine of ten, but about one magnetic run in fifty ended in another state."}, "notes": ["The moments are spins alone, and a site's is that within a sphere whose radius is about 0.4 of its atom's shortest bond.", "The values with spin–orbit coupling rest on a further run, with no atom moved and the spins started along c. All the others leave it out.", "Moments that are too large can reverse the polarisation's sign, as they do in iron.", "r²SCAN puts the magnetic metals Cr, Fe and Co too low in energy beside many of their compounds, so one that has been made can seem unstable, most of all where that element is among its competing phases.", "In our tests r²SCAN made most magnetic metals' net moments too large, a few by over half. A weak moment can be several times too large, and even a large one may not be real.", "The magnetic orders were compared without spin–orbit coupling, which is strong on Ru, and can change which is lowest."], "caution": "Some of these results are doubtful; see the notes after them.", "structure": {"cell": {"a": 6.791}, "sites": [["Ta", "4a", 0, 0, 0], ["Fe", "16e", 0.6248, 0.6248, 0.6248], ["Ru", "4c", 0.25, 0.25, 0.25]], "relaxed_in": "r²SCAN", "starting_structure": "a calculated one from the Alexandria database"}, "values": {"magnetic_order": "ferromagnetic", "kind_of_order_is_decided_in_this_method": true, "net_moment_μB_per_formula_unit": 11.0, "magnetisation_T": 1.64, "site_moments_μB": {"Ta": -0.47, "Fe": 2.69, "Ru": 1.36}, "spin_polarisation_at_fermi_level_percent": -37, "with_spin_orbit": {"sizes_of_spin_moments_μB": {"Ta": 0.47, "Fe": 2.69, "Ru": 1.35}, "net_spin_moment_μB_per_formula_unit": 11.01}, "without_it_on_the_same_k_points": {"sizes_of_spin_moments_μB": {"Ta": 0.48, "Fe": 2.69, "Ru": 1.37}, "net_spin_moment_μB_per_formula_unit": 11.04}, "list_of_orders": [{"order": "parallel spins", "energy_meV_per_magnetic_atom": 0}, {"order": "spins opposed in 1/3 of the Fe–Fe pairs at 2.40 Å and 1/3 of the Fe–Ru pairs at 2.81 Å (0.3 μB on Ru)", "energy_meV_per_magnetic_atom": 138}, {"order": "spins opposed in 1/4 of the Fe–Fe pairs at 2.40 Å and 1/4 of the Fe–Ru pairs at 2.81 Å (0.8 μB on Ru)", "energy_meV_per_magnetic_atom": 170}]}, "ground_state": {"method": "r²SCAN", "program": "dft", "energy_above_hull_meV_per_atom": 80}, "notes_on_the_results": {"notes": ["By their coarse meshes of k-points, the list's energies can be several meV off.", "The polarisation is averaged over about 0.1 eV, and is negative since it favours the minority spin.", "The opposed moments on Ta are too small to count in the order's name, and over 0.5 μB they would make it ferrimagnetic.", "This is the lowest state found from 12 collinear starts. The list's distances and energies, per Fe or Ru atom, are from rougher runs with fewer k-points, on the structure relaxed from parallel spins. With the two compared states relaxed and with the full k-points, the best other state lies 132 meV per Fe or Ru atom higher. The list leaves out further states, from +208 up."]}}